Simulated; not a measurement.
{"formula": "Ba3Au4Sb4", "space_group": "C2/m", "property": "optical response and colour of a metal", "method": {"name": "r²SCAN+rVV10", "program": "dft", "known_error": "In our tests on 21 metals, its reflectance near 633 nm missed the measured one by 4 percentage points in the median, but by 19 to 28 in copper, TiN and AuAl₂, and in an earlier test by 38 in VN."}, "notes": ["The spectrum is that of independent particles, without local fields or spin–orbit coupling. The free electrons' damping isn't calculated, but taken as 0.1 eV. The transitions between bands are smeared by 0.1 eV, and their lifetimes, which would smooth peaks and dips, are left out.", "A reflectance is a flat surface's at normal incidence, and the colour is that of its mirror reflection in daylight. They and ε are means over polarisations. The film is free-standing and has that mean ε, and the sunlight is AM1.5G. The sphere is far smaller than the wavelength, and a value for a range is a mean over photon energy.", "r²SCAN+rVV10 puts the filled d bands of Au too high, so any transitions from them begin too low, in a true metal by some tenths of an eV.", "The lowest plasmon is taken as the first energy at which ε₁ rises through zero with an ε₂ under 2, or under 5 if that zero is sharp. The strongest peak of energy loss can lie far higher. Over 8 eV ε₁ often grazes zero, so the plasmon can be many eV wide, and another zero could have counted. Its energy hasn't been tested against measurement."], "structure": {"cell": {"a": 27.88, "b": 4.76, "c": 4.861, "beta": 99.57}, "sites": [["Ba", "2a", 0, 0, 0], ["Ba", "4i", 0.3483, 0, 0.8643], ["Au", "4i", 0.0995, 0, 0.606], ["Au", "4i", 0.2525, 0, 0.194], ["Sb", "4i", 0.1977, 0, 0.6431], ["Sb", "4i", 0.4469, 0, 0.4626]], "relaxed_in": "r²SCAN+rVV10", "starting_structure": "a calculated one from the Alexandria database"}, "values": {"unscreened_plasma_energy_of_free_electrons_eV": 2.02, "least_unscreened_plasma_energy_over_polarisations_eV": 1.57, "polarisation_of_plasmon_and_onset": "in the direction in which the crystal conducts best", "lowest_plasmon_eV": 11.2, "interband_onset_eV": null, "reflectance_percent": {"450 nm": 44, "550 nm": 47, "633 nm": 48, "650 nm": 48}, "permittivity_at_633_nm": {"ε1": 2.9, "ε2": 17}, "interband_ε2": {"0.5 eV": 21, "0.75 eV": 15, "1 eV": 19, "1.25 eV": 19, "1.5 eV": 21, "2 eV": 16, "3 eV": 11, "5 eV": 7.3}, "colour_CIELAB": {"L*": 74, "a*": 1, "b*": 3, "C*": 3}, "sunlight_absorbed_by_an_opaque_piece_percent": 53, "daylight_through_a_10_nm_film_percent": 32, "width_of_hyperbolic_range_eV": 0.0, "absorption_of_a_small_sphere_in_water_um2_per_um3": {"400 to 700 nm": 16, "700 to 1350 nm": 4.7}, "mean_interband_ε2_from_800_to_2500_nm": 19}, "ground_state": {"method": "r²SCAN+rVV10", "program": "dft", "energy_above_hull_meV_per_atom": 43, "magnetic_order": "none"}, "notes_on_the_results": {"notes": ["The free electrons' plasma energy is 2.02 eV (2.4 along b, 2.0 at 3° from a and 1.6 nearly perpendicular to the ab plane). The plasmon is given for light polarised in the direction in which the crystal conducts best. That polarisation's ε₁ first rises through zero at 0.60 eV, but with an ε₂ of 20 that is too damped to count as a plasmon. The lowest zero that is sharp, or has little loss, is the plasmon at 11.20 eV.", "Up to 8 eV, the mean ε₂ of the transitions between bands has a local peak of 22 at 1.6 eV. For light polarised in the direction in which the crystal conducts best, the ε₂ of the transitions between bands is already over 1 at 0.3 eV, the lowest energy that is looked at, so no onset is given. A clear window, in which it stays under 1 just above the plasmon, is looked for only where the plasmon lies under 5 eV.", "At 633 nm, by axis, ε is −7.0 + 23i perpendicular to the bc plane, 7.1 + 19i along b and 8.5 + 9.0i along c. Depending on the polarisation, the reflectance runs from 35 to 62%, a contrast of 27 points.", "The absorption of a small sphere of it in water has no strong, clear peak between 0.5 and 5 eV, but rises to 63 μm² per μm³ by 5 eV. The sphere's plasmon needs ε₁ near −3.5 and a small ε₂.", "From 1.64 eV to 5.08 eV, ε₁ is negative for one polarisation and positive for another, and that is the widest of several such stretches. But to count as hyperbolic it has to be larger in size than ε₂ in both, and no such range is 0.05 eV wide. Within that stretch it comes nearest at 2.20 eV, where ε is −6.9 + 15i perpendicular to the bc plane and 8.2 + 8.8i along c."]}, "run_times": {"this_property": ["r²SCAN+rVV10 single point with independent-particle optics (11 atoms, 200 k-points, 186 bands, k·p interpolation between the k-points): 59 s on 16 vCPUs (AMD EPYC)."]}}